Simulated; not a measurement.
{"formula": "NpPuO6Br2", "space_group": "C2/m", "property": "electric field gradients and quadrupole couplings", "method": {"name": "r²SCAN+U (U = 1 eV on Np and 1 eV on Pu)", "program": "dft", "known_error": "In our tests on 74 crystals, none a known magnet or with a U, 83 quadrupole couplings lay typically 10% from the measured ones, but small ones can be far off, and in four salts with nearly degenerate d orbitals Fe's Mössbauer splittings were mostly 1.6 to 3 times too large."}, "notes": ["The gradients are for atoms at rest. Vzz is the tensor's principal value of largest size. A coupling is the size of eQVzz/h, for the isotope's tabulated quadrupole moment Q (Stone, IAEA, INDC(NDS)-0833, 2021). A site's number counts its element's sites in the structure's order.", "Spin–orbit coupling is left out, which can move the gradients at and beside Np and Pu. In our tests it moved some heavy elements' by next to nothing, and Bi's in Bi₂Se₃ by over half.", "The remaining notes are on the crystal's structure and ground state.", "r²SCAN+U can choose the wrong magnetic order, or give one to a crystal that really has none."], "caution": "Some of these results are doubtful; see the notes after them.", "structure": {"cell": {"a": 12.09, "b": 5.695, "c": 6.165, "beta": 90.66}, "sites": [["Np", "2a", 0, 0, 0], ["Pu", "2d", 0, 0.5, 0.5], ["Br", "4i", 0.2446, 0, 1.001], ["O", "4i", 0.3575, 0, 0.5059], ["O", "8j", 0.0006, 0.2299, 0.2172]], "relaxed_in": "r²SCAN+U (U = 1 eV on Np and 1 eV on Pu)", "starting_structure": "a calculated one from the Alexandria database"}, "values": {"sites": {"Np": {"Vzz_1e21_V_per_m2": null}, "Pu": {"Vzz_1e21_V_per_m2": null}, "Br": {"Vzz_1e21_V_per_m2": 57.2, "asymmetry": 0.46, "Vzz_axis": "along b (towards a neighbouring Br)", "isotope": "79Br", "quadrupole_coupling_size_MHz": 427, "highest_NQR_line_MHz": 221}, "O1": {"Vzz_1e21_V_per_m2": 2.49, "asymmetry": 0.12, "isotope": "17O", "quadrupole_coupling_size_MHz": 1.54, "highest_NQR_line_MHz": 0.461}, "O2": {"Vzz_1e21_V_per_m2": 5.62, "asymmetry": 0.44, "isotope": "17O", "quadrupole_coupling_size_MHz": 3.48, "highest_NQR_line_MHz": 1.01}}}, "ground_state": {"method": "r²SCAN+U", "program": "dft", "energy_above_hull_meV_per_atom": 141, "magnetic_order": "ferrimagnetic", "kind_of_order_is_decided_in_this_method": false}, "notes_on_the_results": {"notes": ["In 10²¹ V/m², Vzz comes out as −15.0 (asymmetry 0.49) at Np and +137 (asymmetry 0.27) at Pu. That isn't given as a value, since the f shell may be partly filled, and this calculation can't be relied on for which of its orbitals are filled.", "At Br, a coarser mesh of k-points changes the gradient by 6%.", "By Löwdin's projections, Br's p orbital along the axis of Vzz holds 1.38 electrons, and the two across it 1.86 each on average. These counts move charge from anions to cations, so they compare only between sites with like neighbours, and to about 0.03 electron. In our tests such counts followed large changes of a gradient, but not always those of about 10%.", "At O1 and O2, a coarser mesh of k-points may change the gradient by up to a quarter, or by 0.04 × 10²¹ V/m² where it is small.", "The gradients are those of the magnetic state, whose order, uneven filling of the orbitals or slight distortion can give a site a gradient or an asymmetry that the structure's symmetry forbids. Where it makes a site's atoms differ, the largest is given. Vzz runs from +54.9 to +57.2 at Br, from −15.0 to −5.4 at Np and from +2.18 to +2.49 at O1. An NQR line leaves out the hyperfine field of that order, which would split it.", "The remaining notes are on the crystal's structure and ground state.", "Started from a learned potential's guess instead, DFT relaxes the crystal into another form, with space group P-1 and 21.16 Å³ per atom, which is 11 meV per atom lower, and which the energy above the hull doesn't count.", "The ground state's moments on plutonium are the spins alone, without the orbital moments that spin–orbit coupling brings. The real moments on plutonium, and their order, may be quite different, or they may vanish.", "The magnetic order is undecided, since the lowest states are too close to rank with confidence.", "In its magnetic order, a distortion shifts atoms by up to 0.03 Å, which is averaged out in the structure that is given.", "The electrons with a U may settle in several states, and this is the lowest that a search found in this cell. An order of f orbitals can distort a crystal far more here than it really does.", "The crystal comes out as a metal with its U, which suits insulators: a U favours moments, and an order of charges or orbitals that would open a gap can be missed."]}, "run_times": {"this_property": ["r²SCAN+U single point with electric field gradients, 2 runs (20 atoms, spin-polarised): 3.0 min (192 k-points) and 6.3 min (448 k-points) on 16 vCPUs.", "r²SCAN+U single point (20 atoms, 192 k-points, spin-polarised): 4.8 min on 16 vCPUs (Intel Xeon).", "Together these used 3.8 vCPU-hours."]}}